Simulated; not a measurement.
{"formula": "CoSb2O6", "space_group": "P4_2/mnm", "property": "relaxed structure and ground state", "method": {"name": "LDA", "program": "dft", "in_general": "The crystal is relaxed with density functional theory in a plane-wave PAW code, using LDA, the local density approximation, with spin. DFT starts from a learned potential's guess (PET-MAD or PET-OMat) where that lies near the starting structure, and from the starting structure too where the guess goes far. A few collinear magnetic orders are tried wherever a moment survives, and the relaxation keeps the starting symmetry unless such an order lowers it. All this is at 0 K, for perfectly ordered crystals, without zero-point energy, spin–orbit coupling, a Hubbard U or long-range dispersion forces.", "caveats": ["The ground state's runs didn't search the filling of the open d or f shell, so a state of lower energy, perhaps with a gap, may have been missed.", "Its PAW files were made for PBE, and in tests two programs' LDA formation energies typically differed by 0.01 eV per atom, and by 0.02 in oxides."]}, "caution": "Some of these results are doubtful; see the notes after them.", "values": {"volume_Å3_per_atom": 10.99, "density_g_per_cm3": 6.69, "formation_energy_eV_per_atom": -1.518, "band_gap_eV": 0.0, "magnetic_order": "antiferromagnetic", "net_spin_moment_μB_per_formula_unit": 0.0, "largest_atomic_spin_moment_μB": 2.39}, "structure": {"cell": {"a": 4.61, "c": 9.308}, "sites": [["Co", "2a", 0, 0, 0], ["Sb", "4e", 0, 0, 0.3327], ["O", "4f", 0.303, 0.303, 0], ["O", "8j", 0.3054, 0.3054, 0.3322]], "relaxed_in": "LDA", "starting_structure": "a measured one from the Crystallography Open Database", "before_relaxation": {"space_group": "P4_2/mnm", "cell": {"a": 4.65, "c": 9.276}, "sites": [["Co", "2a", 0, 0, 0], ["Sb", "4e", 0, 0, 0.3358], ["O", "4f", 0.3082, 0.3082, 0], ["O", "8j", 0.3026, 0.3026, 0.3264]]}}, "measured": ["Measured at an unlisted temperature: a = 4.650 Å and c = 9.276 Å (Reimers et al., Journal of Solid State Chemistry 83, 20, 1989; COD 1530639). The relaxed volume is 1.4% smaller. In the measured cell, the relaxed fractional coordinates put every atom within 0.06 Å of its measured place."], "notes_on_the_results": {"notes": ["Relaxed CoSb₂O₆: space group P4_2/mnm, 18 atoms in the primitive cell, 10.99 Å³ per atom, 6.69 g/cm³", "Neighbours: Co has 6 O (2 at 1.98 and 4 at 2.01 Å) [CoO₆ octahedron, angles 78 to 102°]. Sb has 6 O (4 at 1.99 and 2 at 2.02 Å) [SbO₆ octahedron, angles 79 to 101°]. O1 has 1 Co at 1.98 Å and 2 Sb at 2.02 Å. O2 has 2 Sb at 1.99 Å and 1 Co at 2.01 Å. The shortest Co–Sb distance is 3.10 Å and Sb–Sb 3.11 Å.", "Formation energy: −1.518 eV per atom, from ferromagnetic hcp Co (space group P6_3/mmc), rhombohedral Sb (space group R-3m) and O₂ molecules.", "Magnetism: antiferromagnetic, with no net moment. Spins are opposed in half of the Co–Co pairs at 4.61 Å and in half at 5.68 Å. The spins form (100) layers 2.3 Å apart, two up and two down. The moments within atomic spheres, whose radii are about 0.4 of each atom's shortest bond and so grow with it, are Co ±2.39, O1 ±0.05, O2 ±0.05 μB.", "This is the lowest state found from seven collinear starts. On the structure relaxed from parallel spins, rougher runs with fewer k-points give the states these energies in meV per Co, by the share of Co–Co pairs that are opposed: this order (half at 4.61 Å and half at 5.68 Å), −7.0; parallel, 0; 3/4 at 4.61 Å and half at 5.68 Å, +5.7; none at 4.61 Å and half at 5.68 Å, +10.6; all at 4.61 Å and half at 5.68 Å, +22. With each relaxed and with the full k-points, this state lies 8.8 meV per Co below parallel spins. The list leaves out further states, from +23 up.", "By our own fit to the orders' energies, the couplings compete. So a non-collinear order, which this search leaves out, may be lower.", "Band gap (LDA): none, or under 0.05 eV, as the valence and conduction bands touch or nearly do. The density of states at the Fermi level, averaged over about 0.1 eV, is 0.51 per eV per atom."], "on_the_method": {"caveats": ["By our own fit to the orders' energies, the couplings compete. So a non-collinear order, which this search leaves out, may be lower."]}}, "run_times": {"this_calculation": ["LDA single point, 8 runs: from 6 s (18 atoms, 100 k-points, light settings) to 47 s (36 atoms, 50 k-points, spin-polarised, light settings) on 4 vCPUs, summing to 2.5 min.", "LDA single point, 5 runs (spin-polarised): from 19 s (18 atoms, 432 k-points) to 74 s (72 atoms, 64 k-points, light settings) on 16 vCPUs (Intel Xeon), summing to 3.5 min.", "LDA relaxation, 3 runs: from 12 s (18 atoms, 192 k-points, 7 steps) to 50 s (36 atoms, 90 k-points, spin-polarised, 4 steps) on 16 vCPUs (Intel Xeon), summing to 95 s.", "LDA single point with band energies (36 atoms, 224 k-points, bands at 130 k-points, spin-polarised): 1.9 min on 16 vCPUs (AMD EPYC).", "Together these used 2.0 vCPU-hours."]}}